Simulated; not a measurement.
{"formula": "SrMg2Bi2", "space_group": "P-3m1", "property": "point defect", "of": {"defect": "Mg on Sr's site"}, "method": {"name": "HSE06 supercell at one k-point, with the atoms held where r²SCAN+rVV10 left them after a search in PBEsol, and corrected for its size", "program": "VASP 6.6.1, with our DFT code for the band gap and the permittivities, and pydefect 0.10.1 for the correction"}, "notes": ["Charges from +2 to −2 were calculated, in a supercell of 50 atoms whose images lie 11.5 Å apart. There, at one mean-value k-point, away from Γ, VASP relaxed 15 defect structures with PBEsol, and then, with r²SCAN+rVV10, the best at each charge that the defect held. A relaxation stops, often at its first step in the second functional, once it is predicted to gain under 4 meV more in the first or 8 meV in the second, and that gain is counted. One that runs out of steps may have up to 50 meV left. The size correction (after Kumagai and Oba) uses a static permittivity of 15.0 to 16.3 by axis.", "An electron that might trap itself beside it wasn't sought. Only the nearest neighbours are listed, so longer bonds may be left out.", "The remaining notes are on the crystal's structure and ground state.", "The ground state's two gaps alone don't show whether spin–orbit coupling has inverted the bands.", "Without spin–orbit coupling, the gap in r²SCAN+rVV10 of a compound of Pb, Bi or Po can be far wider than the real one, as it is in PbTe and Bi₂Te₃.", "With spin–orbit coupling a gap in r²SCAN+rVV10 is usually too narrow, unless the bands are inverted, so it needn't be nearer the real one than the gap without."], "values": {"host_band_gap_eV": 1.13, "stable_charges": [0], "transition_levels": []}, "structure": {"cell": {"a": 4.798, "c": 7.936}, "sites": [["Sr", "1a", 0, 0, 0], ["Mg", "2d", "1/3", "2/3", 0.3742], ["Bi", "2d", "1/3", "2/3", 0.7467]], "relaxed_in": "r²SCAN+rVV10", "starting_structure": "a calculated one from the Materials Project"}, "ground_state": {"method": "r²SCAN+rVV10", "program": "our DFT code", "energy_above_hull_meV_per_atom": 0, "magnetic_order": "none"}, "notes_on_the_results": {"notes": ["VASP then ran HSE06 on one of the defect's structures and on the perfect cell, with the atoms held. Those are the states that were stable in r²SCAN or might become so, and the hybrid hasn't tested any other charge. The valence-band top is the perfect cell's highest level, moved by r²SCAN's step from its k-point to the true top, and the gap of 1.1 eV is HSE06's by our DFT code. These values leave out spin–orbit coupling, which narrows the ground state's gap by 0.57 eV.", "The defect is neutral at every Fermi level, with no level found in the gap. No positive state was found to be stable in the gap. No negative state was found to be stable in the gap.", "Counting from the valence-band top, the study from r²SCAN+rVV10's energies, in the same gap, has no level in the gap.", "At a charge of 0, it has 6 Bi at 3.25 to 3.30 Å and 6 Mg at 4.07 Å, where Sr had 6 Bi at 3.42 Å and 6 Mg at 4.06 Å."], "on_the_method": {"known_error": "This sort of defect wasn't checked systematically, but donors' levels deeper than 0.1 eV were 0.3 eV from measured ones on average, and anion vacancies' 0.5 eV."}}, "run_times": {"this_property": ["Our DFT code, r²SCAN single point, 2 runs (5 atoms): 4 s (75 k-points) and 8 s (288 k-points) on 4 vCPUs (AMD EPYC).", "Our DFT code, r²SCAN single point with band energies, 2 runs (5 atoms, 75 k-points): 6 s (bands at 19 k-points) and 8 s (bands at 68 k-points) on 4 vCPUs (AMD EPYC).", "Our DFT code, HSE06 single point with band energies (5 atoms, 144 k-points, bands at 1 k-point): 36 s on 16 vCPUs (AMD EPYC).", "Our DFT code, r²SCAN single point with band energies (5 atoms, 144 k-points, bands at 4 k-points): 7 s on 4 vCPUs (AMD EPYC).", "Our DFT code, r²SCAN DFPT Γ-point phonons, permittivity and Born charges with their ground state (5 atoms, 196 k-points, 847-point k-mesh for the density and further k-points of its own for the field's response): 48 s on 16 vCPUs (AMD EPYC).", "pydefect, finite-size charge corrections, 12 runs: 2 to 3 s each on 4 vCPUs (AMD EPYC), summing to 27 s.", "Its runs, timed or not, include those on the perfect crystal, and the semilocal search for the defect's structures."]}}